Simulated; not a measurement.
{"formula": "GaSe", "space_group": "R3m", "property": "point defect", "of": {"defect": "Sb on Se's site", "site": ["Se", "3a", 0, 0, 0.2853]}, "method": {"name": "r²SCAN+rVV10 supercell at one k-point, searched from several starting structures in PBEsol, corrected for its size, and set against HSE06's band edges, with the energies of the states that are stable or nearly so from a larger supercell of 128 atoms", "program": "VASP 6.6.1, with our DFT code for the band edges and the permittivity, and pydefect 0.10.1 for the correction", "known_error": "Twenty-four acceptors' levels were 0.26 eV from measured ones on average, and mostly too deep; formation energies were 0.5 eV off for Schottky and Frenkel pairs, nearly all in halides, and a like calculation of neutral oxygen vacancies was 0.8 eV off; those tests had no larger supercell, with which 21 acceptors' error fell from 0.22 to 0.16 eV."}, "notes": ["Only the nearest neighbours are listed, so longer bonds may be left out. An element's sites are numbered in the order in which the structure lists them.", "The remaining notes are on the crystal's structure and ground state.", "The gap in r²SCAN+rVV10 is typically 20 to 30% too narrow, by our tests."], "values": {"host_band_gap_eV": 1.84, "stable_charges": [0, -1], "transition_levels": [{"charges": "0/-1", "above_valence_band_eV": 0.14, "below_conduction_band_eV": 1.7}], "formation_energy_with_fermi_level_at_valence_band_top_eV": {"0": 1.45, "-1": 1.59}, "formation_energy_with_fermi_level_in_mid_gap_eV": 0.67, "growth_for_these_energies": {"favours_the_defect": "most", "chemical_potentials_from_elements_at_0_K_eV": {"Sb": -0.41, "Se": -1.35}, "in_equilibrium_with": ["solid GaSb from the Materials Project"]}, "unpaired_electrons": {"0": 1, "-1": 0}}, "structure": {"cell": {"a": 3.755, "c": 24.09}, "sites": [["Ga", "3a", 0, 0, 0], ["Ga", "3a", 0, 0, 0.1009], ["Se", "3a", 0, 0, 0.2853], ["Se", "3a", 0, 0, 0.4823]], "relaxed_in": "r²SCAN+rVV10", "starting_structure": "a calculated one from the Materials Project"}, "ground_state": {"method": "r²SCAN+rVV10", "program": "our DFT code", "energy_above_hull_meV_per_atom": 0, "magnetic_order": "none"}, "notes_on_the_results": {"notes": ["Charges from +1 to −1 were calculated, in a supercell of 48 atoms whose images lie 11.2 Å apart. There, at one mean-value k-point, away from Γ, VASP relaxed 14 defect structures with PBEsol, and then, with r²SCAN+rVV10, the best at each charge that the defect held. A relaxation stops, often at its first step in the second functional, once it is predicted to gain under 4 meV more in the first or 8 meV in the second, and that gain is counted. One that runs out of steps may have up to 50 meV left. The size correction (after Kumagai and Oba) uses a static permittivity of 6.1 to 10.4 by axis. Each of two sites of Se had its own search through the charges. The numbers here are for the site Se1, on which the defect costs least in r²SCAN+rVV10, to within 0.05 eV, at a charge of 0.", "Aligned by the mean electrostatic potential, HSE06's valence-band top lies 0.18 eV below r²SCAN+rVV10's, and its conduction-band bottom 0.26 eV above r²SCAN+rVV10's, whose gap is 1.40 eV with the supercell's settings. Unless it is said below, a deep level stays put while those edges move, so its depth changes by that edge's shift.", "With r²SCAN+rVV10, VASP also relaxed the states that are stable or nearly so in a larger supercell, of 128 atoms whose images lie 15.0 Å apart, and corrected them likewise. That changed their energies by +0.13 eV at 0 and +0.03 eV at −1. The results include those changes, while the structures and any other state's energy are the first cell's. Counting from the valence-band top, the first cell alone gave (0/−1) at 0.24 eV.", "At a charge of 0 the hole has a wide orbital made of the band's own states, so that hole's energy is counted from the valence-band top, and moves with it from r²SCAN to HSE06.", "At a charge of −1, it has 3 Ga at 2.58 Å, where Se had 3 Ga at 2.46 Å, and lies 0.3 Å off the site. At a charge of 0, with one unpaired electron, it has 3 Ga at 2.58 Å, where Se had 3 Ga at 2.46 Å, and lies 0.3 Å off the site.", "The levels on the other site are only for information, and are from r²SCAN+rVV10's energies in the first supercell, counted from HSE06's valence-band top. On Se2 it costs 0.04 eV less in mid-gap, and has (0/−1) shallow, about 0.061 eV from the valence-band top by a hydrogen-like model.", "With the Fermi level less than 0.25 eV below the conduction-band bottom its energy is below zero, so it would form until it had pushed the Fermi level back."]}, "run_times": {"this_property": ["Our DFT code, r²SCAN single point, 2 runs (4 atoms): 5 s (100 k-points) and 12 s (400 k-points) on 4 vCPUs.", "Our DFT code, r²SCAN single point with band energies, 4 runs (4 atoms): from 7 s (100 k-points, bands at 25 k-points) to 11 s (100 k-points, bands at 80 k-points) on 4 vCPUs, summing to 36 s.", "Our DFT code, HSE06 single point with band energies (4 atoms, 196 k-points, bands at 2 k-points): 23 s on 16 vCPUs (AMD EPYC).", "Our DFT code, r²SCAN DFPT Γ-point phonons, permittivity and Born charges with their ground state (4 atoms, 256 k-points, 864-point k-mesh for the density and further k-points of its own for the field's response): 31 s on 16 vCPUs (AMD EPYC).", "pydefect, finite-size charge corrections, 13 runs: 2 to 3 s each on 4 vCPUs, summing to 27 s.", "Its runs, timed or not, include those on the perfect crystal, and any on an element, but not those behind its hull of competing phases."]}}